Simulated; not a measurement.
{"formula": "CrZrTaO6", "space_group": "P4_2nm", "property": "altermagnetism and spin splitting", "method": {"name": "r²SCAN+U (U = 1 eV on Cr)", "program": "dft", "known_error": "Its classing of a given order agreed with a second analysis for all 137 antiferromagnets in our tests, so it is as sure as the calculated order and structure."}, "notes": ["These values belong to the calculated collinear order, which may well not be the real one, and another order would have others.", "In the calculated order, spins are opposed in half of the Cr–Cr pairs at 4.72 Å and in half at 5.73 Å. The real crystal's pattern can be another.", "The values leave out spin–orbit coupling.", "The remaining notes are on the crystal's structure and ground state.", "In our tests on oxides, the gap in r²SCAN with a U missed measured ones by 0.5 eV on average, and was about as often too wide as too narrow.", "r²SCAN+U can choose the wrong magnetic order, or give one to a crystal that really has none."], "values": {"is_altermagnet": false, "largest_spin_moment_within_a_sphere_μB": 2.45, "best_other_order_less_best_altermagnet_meV_per_magnetic_atom": -0.9}, "structure": {"cell": {"a": 4.723, "c": 9.304}, "sites": [["Cr", "2a", 0, 0, 0], ["Zr", "2a", 0, 0, 0.3306], ["Ta", "2a", 0, 0, 0.6658], ["O", "4c", 0.1876, 0.1876, 0.833], ["O", "4c", 0.1988, 0.1988, 0.5095], ["O", "4c", 0.2008, 0.2008, 0.161]], "relaxed_in": "r²SCAN+U (U = 1 eV on Cr)", "starting_structure": "a calculated one from the Alexandria database"}, "ground_state": {"method": "r²SCAN+U", "program": "dft", "energy_above_hull_meV_per_atom": 32, "magnetic_order": "antiferromagnetic"}, "notes_on_the_results": {"notes": ["It isn't an altermagnet, since a translation takes one spin's atoms to the other's, which makes the two spins' bands the same at every k-point. Of the orders that were searched, the best altermagnet lies 0.9 meV per Cr higher."]}}